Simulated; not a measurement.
{"formula": "TlGdSe4", "space_group": "P4/nbm", "property": "effective masses", "method": {"name": "r²SCAN+rVV10 without spin–orbit coupling or phonons, as the bare bands' conductivity masses, averaged over each edge's carriers at 300 K", "program": "The DFT code and BoltzTraP2 26.3.1", "known_error": "We have no test on magnets, whose masses depend strongly on the functional."}, "notes": ["A carrier's mass is the harmonic mean over directions.", "The distance to the next band is the least at one k-point, among the states within 0.1 eV of the edge.", "Spin–orbit coupling on its heavy atoms can change the masses markedly.", "The moments are held in their order, which a real crystal may have lost at 300 K. Another order, even of nearly the same energy, can halve or double a heavy mass.", "Values are capped at 50 mₑ. A heavier mass is only rough, and the interpolation's noise can make it far too light.", "The remaining notes are on the crystal's structure and ground state.", "Without spin–orbit coupling, a narrow gap in r²SCAN+rVV10 of a compound of Sb, Te, Hg or Tl can be too wide as well as too narrow.", "r²SCAN+rVV10 can choose the wrong magnetic order, or give one to a crystal that really has none."], "structure": {"origin_choice": 2, "cell": {"a": 6.256, "c": 8.21}, "sites": [["Tl", "2a", 0.25, 0.25, 0], ["Gd", "2b", 0.25, 0.25, 0.5], ["Se", "8m", 0.1148, 0.8852, 0.2883]], "relaxed_in": "r²SCAN+rVV10", "starting_structure": "a calculated one, made by putting other elements into a structure from the Materials Project or the Crystallography Open Database and relaxing it with the learned potential PET-OMat"}, "values": {"electron_mass_mₑ": 0.36, "electron_masses_by_direction_mₑ": {"in the ab plane": 0.28, "along c": 0.96}, "electron_density_of_states_mass_mₑ": 1.1, "effective_density_of_conduction_states_at_300_K_per_cm3": 2.9e+19, "distance_to_the_next_conduction_band_of_its_spin_eV": 0.11, "hole_mass_mₑ": 0.51, "hole_masses_by_direction_mₑ": {"in the ab plane": 0.34, "along c": "over 50"}, "hole_density_of_states_mass_mₑ": 1.4, "effective_density_of_valence_states_at_300_K_per_cm3": 4.1e+19, "distance_to_the_next_valence_band_of_its_spin_eV": 0.0}, "ground_state": {"method": "r²SCAN+rVV10", "program": "dft", "energy_above_hull_meV_per_atom": 0, "magnetic_order": "antiferromagnetic"}, "notes_on_the_results": {"notes": ["Holes: 0.34 mₑ in the ab plane and 1600 along c, with a harmonic mean of 0.51. Their density-of-states mass, with all bands and valleys, is 1.39 mₑ. Two bands of one spin meet at the edge, to within 5 meV.", "The magnetic cell is twice as large as the crystal's primitive cell. That folds the bands, so the next band can be the same one, brought from another wavevector."]}, "run_times": {"this_property": ["r²SCAN+rVV10 single point with band energies, 7 runs (24 atoms, 72 k-points, spin-polarised): from 9 s (bands at 2 k-points) to 7.9 min (bands at 320 k-points) on 16 vCPUs, summing to 21 min.", "BoltzTraP2, band interpolation and Boltzmann transport (24 atoms, 20 bands, 590 irreducible k-points): 17 s on 4 vCPUs (AMD EPYC).", "Together these used 5.6 vCPU-hours."]}}